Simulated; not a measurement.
{"material": "amorphous Ta₄₄Si₃₁Hf₂₅ oxide", "nominal_atomic_percent": {"Hf": 7.76, "O": 68.94, "Si": 9.63, "Ta": 13.66}, "how_its_cells_were_made": "The learned potential PET-MAD-S 1.6 cooled 6 melts of about 102 atoms (starting temperature 4200 to 4500 K) at 92 to 99 K/ps, with its pressure corrected to DFT's, to 45% of their starting temperature, and then to 300 K in a few ps. VASP, in r²SCAN+rVV10 without spin, then relaxed each glass's atoms and volume at 0 K. Springs kept the hot anions from pairing. So fast a quench leaves more disorder than a real glass has, and the composition may really crystallise or unmix.", "cell": "Number 1 of 6. One cell's values scatter about the glass's.", "atoms_in_the_cell": {"Hf": 8, "O": 71, "Si": 10, "Ta": 14}, "structure": {"method": "A learned potential's quench, last relaxed in r²SCAN+rVV10 by our DFT code.", "cubic_cell_side_angstrom": 11.226, "positions_angstrom": {"Hf": [[6.73, 4.3, 5.15], [9.55, 3.19, 6.67], [5.39, 1.12, 9.67], [2.62, 1.72, 0.11], [9.53, 3.53, 1.48], [5.62, 0.93, 6.38], [0.77, 1.8, 3.4], [10.86, 8.91, 3.48]], "O": [[2.56, 1.4, 4.49], [1.69, 3.7, 3.17], [1.29, 2.53, 10.18], [5.11, 1.6, 2.74], [9.12, 1.94, 8.24], [9.93, 5.25, 6.03], [7.04, 10.89, 6.8], [7.7, 11.18, 3.38], [5.67, 4.69, 3.36], [8.79, 2.32, 11.21], [0.48, 0.69, 5.33], [4.0, 0.22, 10.91], [8.99, 8.88, 2.86], [2.07, 8.24, 0.41], [3.93, 2.61, 9.66], [3.02, 8.03, 6.71], [8.41, 5.12, 1.21], [5.94, 2.23, 8.03], [7.48, 2.8, 2.43], [5.05, 4.22, 6.18], [10.5, 4.75, 2.87], [1.63, 10.97, 0.15], [11.11, 6.71, 0.44], [0.04, 8.61, 9.87], [3.79, 1.99, 6.76], [3.68, 10.13, 2.14], [9.87, 2.04, 3.12], [10.29, 7.97, 7.25], [7.21, 0.29, 9.81], [8.55, 3.49, 4.82], [10.76, 4.0, 8.02], [10.65, 4.17, 0.02], [9.22, 1.15, 5.64], [4.87, 8.59, 0.22], [5.69, 8.75, 7.64], [10.29, 11.09, 10.18], [3.7, 3.37, 1.33], [4.48, 6.91, 4.52], [10.18, 9.88, 5.02], [8.01, 6.53, 7.64], [1.15, 5.39, 9.69], [5.7, 5.07, 8.55], [3.43, 5.71, 2.6], [10.37, 7.12, 4.5], [5.71, 7.18, 2.27], [1.64, 5.8, 5.11], [6.88, 9.48, 1.48], [5.95, 2.08, 0.18], [1.7, 8.45, 4.01], [6.54, 2.1, 5.04], [0.2, 1.79, 1.26], [2.75, 4.33, 7.8], [9.1, 10.98, 1.23], [4.73, 11.12, 8.13], [1.77, 4.97, 0.87], [0.01, 3.25, 5.17], [7.86, 8.6, 6.02], [3.26, 9.21, 9.5], [4.53, 11.09, 5.01], [11.09, 9.14, 1.27], [7.55, 6.11, 4.97], [6.0, 4.76, 0.55], [7.72, 4.09, 7.18], [8.27, 9.3, 8.53], [7.89, 5.08, 9.84], [0.24, 10.98, 2.84], [7.1, 7.16, 0.07], [1.21, 2.02, 7.58], [10.54, 10.79, 7.42], [2.47, 1.28, 2.14], [2.44, 10.55, 7.07]], "Si": [[4.9, 6.12, 3.15], [7.34, 5.23, 8.32], [0.47, 8.16, 0.14], [8.16, 10.09, 2.24], [2.63, 4.41, 2.07], [7.37, 5.55, 0.09], [6.18, 8.09, 1.02], [10.35, 11.21, 5.86], [0.51, 5.31, 11.17], [7.17, 9.36, 7.27]], "Ta": [[2.7, 7.31, 5.04], [3.83, 0.44, 3.29], [10.14, 9.26, 8.48], [11.15, 5.03, 4.55], [11.03, 11.2, 0.94], [2.18, 1.04, 6.4], [8.89, 7.0, 5.91], [8.19, 1.72, 3.93], [5.74, 3.17, 1.58], [3.88, 9.43, 7.84], [4.54, 3.69, 7.91], [1.19, 3.72, 8.73], [8.86, 1.1, 9.86], [3.32, 9.66, 0.29]]}}, "density": {"method": "The volume that VASP's r²SCAN+rVV10 gave after the learned potential's quench.", "known_error": "It was 4% from the measured density (root mean square) in 45 oxide glasses and dense films.", "g_per_cm3": 6.31}, "thermal_conductivity": {"method": "Calculated by the harmonic theory of Allen and Feldman, in r²SCAN+rVV10 without spin, by our plane-wave PAW DFT code. That relaxed the cell's atoms again at its volume, to 0.003 eV/Å, and found its force constants by perturbation theory, at 500 eV and Γ. They were interpolated to 4×4×4 wavevectors, with the long-ranged forces of the Born charges. A mode's diffusivity sums its couplings to the others by the heat flux, and we gave that sum's delta function a Gaussian's standard deviation of 1.2 meV, which is four spacings of the lower half of the modes. The modes have Bose–Einstein statistics, and the structure is frozen at every temperature. Anharmonicity, the long free paths of sound waves, any electrons' heat and a film's interfaces are left out.", "known_error": "It usually reads low, and it failed its check on films. For about 55 bulk oxide glasses at room temperature, it gave a median 0.8 of the measured value, and 0.65 to 1.1 for eight in ten. About a quarter of those were measured as diffusivities, which we multiplied by our own heat capacities. For 19 oxide and nitride films the median was 0.8 too, but that range was 0.5 to 1.6, and it predicted the changes between one laboratory's films no better than assuming none. In–Zn and In–Ga–Zn oxides read 0.45 to 0.75, and no oxide of Hf or Zr could be checked. Other temperatures are nearly unchecked, and the cold values can be much lower still, as Si₃N₄'s was at 100 K.", "at_300_k_w_per_m_k": 0.636, "along_x_y_and_z_at_300_k_w_per_m_k": [0.66, 0.596, 0.653], "by_temperature_w_per_m_k": {"100 K": 0.331, "150 K": 0.444, "200 K": 0.527, "250 K": 0.589, "300 K": 0.636, "400 K": 0.7, "500 K": 0.739, "600 K": 0.764}}, "dielectric_response": {"method": "Perturbation theory in r²SCAN+rVV10 by our DFT code, on a shifted 2×2×2 mesh, with the ions' part from the harmonic modes at Γ. One soft mode can dominate that part in a cell.", "known_error": "These weren't themselves checked against measurements. In 356 oxide cells both constants were a median 2% above those of a method in VASP, whose static constant erred by about 25% against measured oxides. That one was 1.6 to 1.8 times too high for five of nine films with much La or Zr, and only 0.4 to 0.6 of the four highest measured constants, those of Nb₂O₅, SrTa₂O₆, LaLuO₃ and a bismuth borate.", "electronic_dielectric_constant": 3.53, "static_dielectric_constant": 14.6, "mean_born_charges_e": {"Hf": 5.01, "O": -2.19, "Si": 3.78, "Ta": 5.53}}, "run_times": ["r²SCAN+rVV10 relaxation, perturbation theory with a field and Allen–Feldman sums in our DFT code (103 atoms): 714 s on 16 vCPUs (AMD EPYC)."]}